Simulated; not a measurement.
{"material": "amorphous SiO₂/largely crystalline HfO₂ with an oxide layer of 75% Zr and 25% P", "family": "dipole layers between amorphous silica and largely crystalline hafnia", "design": {"dopant": "P", "codopant": "Zr", "share": 75}, "added_cations_1e14_per_cm2": {"P": 1.81, "Zr": 5.44}, "method": "Learned potentials made this structure. NEP89 quenched the two films, and PET-MAD relaxed them, and then, with every mass set to 25 u, melted the middle of the stack at 5000 K, held it at 3200 K for 4.5 ps, cooled it to 1400 K in 9 ps and then to 100 K, and relaxed it. r²SCAN at 500 eV (PAW, Γ point, dipole correction) then relaxed it for up to 12 steps, towards 0.12 eV/Å. Atoms tagged 0 stayed where the potentials put them, and those tagged 2 moved as one body. The undoped stacks' and crystalline oxides' values were calculated beforehand in the DFT code, with the same PAW files. A threshold shift is the vacuum step of a blank, which is the same stack with a layer of HfO₂, less this stack's. In trials with P alone, no chain of bonds joined the silica to the hafnia in 3 of 16 cells. The shift of such a cell is that of two separate faces with the oxide between them, and not of a bonded gate stack.", "check_against_measurements": "This method missed its check: for six elements, differences between mean shifts were 0.32 V off, where 0.25 was allowed and predicting no change gives 0.44. That supports a large change's direction, and not its size. The other quantities are unchecked. No measured shift was compared for P. No measured shift was compared for Zr.", "limits": "There is no silicon channel, gate metal or fixed charge, and the layer was put at the interface by hand. The potentials have no explicit long-range electrostatics. PET-MAD's energies favour large dipoles more than r²SCAN's do, so it probably exaggerates differences between layers. The slab's free faces can set its gap. The melt's height is fixed by an assumed volume for each oxide, which the added thickness mostly repeats.", "note": "This is one small glass. Its step scatters from glass to glass by 0.6 to 1.2 V, depending on the layer, so only the mean of many is a prediction. A state's shares are as the DFT code divides it among the atoms, and another division would give other shares.", "zero_of_the_shifts": "The blank only adds HfO₂ to HfO₂, which should shift nothing, yet its vacuum step lies 0.26 ± 0.05 V from that of the stack with no layer, for an unknown cause. So the zero of these shifts is unsure by about that much, and those from the blank were mostly more negative than the measured ones. This layer's mean shift is negative from the blank and positive from the stack with no layer, so the calculation doesn't show which way it moves a threshold.", "threshold_shift_of_all_cells_V": {"mean": -0.114, "standard_error": 0.075, "cells": 125, "mean_from_the_stack_with_no_layer": 0.138}, "r2SCAN": {"vacuum_step_hafnia_less_silica_eV": -0.782, "slab_gap_eV": 3.96, "highest_filled_state_shares": {"O": 0.94, "Si": 0.0, "Hf": 0.06, "P": 0.0, "Zr": 0.0}, "lowest_empty_state_shares": {"O": 0.44, "Si": 0.0, "Hf": 0.56, "P": 0.0, "Zr": 0.0}, "threshold_shift_V": -0.893, "largest_force_left_eV_per_angstrom": 0.05, "dopants": {"P": {"effective_coordination_number": 3.96, "oxygen_bond_angstrom": 1.526, "share_of_its_oxygens_on_Si": 0.25, "share_of_its_oxygens_on_Hf": 0.5}, "Zr": {"effective_coordination_number": 5.07, "oxygen_bond_angstrom": 2.061, "share_of_its_oxygens_on_Si": 0.17, "share_of_its_oxygens_on_Hf": 0.61}}, "Si_O_Si_bridges": 44, "oxygens_on_one_Si": 8, "O_O_bonds": 0}, "structure_from_the_learned_potentials": {"cell_angstrom": [10.5, 10.5, 30.0], "elements": "O O O Si O O O Si Si Si O O O O Si O O O O O O O O O O Si Si O O O Si Si O Si O O Si O O O Si Si Si O Si O O Si O O O O O O O O Si O Si O O Si Si O Si O Si Si O Si O O O Hf O O Hf O O Hf O O O Hf O O Hf Hf Hf O O Hf Hf O O O Hf Hf O O O O O O O Hf O Hf Hf Hf O O O O O O O Hf O O Hf O O Hf O Hf O O O Hf Hf O Hf O O O O O O O O Hf Hf O O P Zr O O O O O Zr O Zr O O O Zr O O O P Zr O O Zr O O", "tags": "1001110110101101100000101001101011100010000010100111001000101100001101112212211111121222211122112122221221111212122211112211211111112121122221211111111111111111111111111", "positions_angstrom": [[9.413, 9.886, 11.819], [8.244, 7.063, 5.326], [1.873, 1.411, 7.145], [1.537, 2.376, 14.626], [3.859, 5.224, 12.356], [2.595, 5.976, 10.128], [1.326, 9.439, 7.414], [6.685, 6.925, 10.496], [9.895, 2.805, 9.724], [7.905, 9.722, 8.621], [5.347, 3.804, 10.6], [9.821, 8.393, 6.604], [7.882, 7.813, 11.17], [1.646, 3.219, 13.179], [4.308, 3.884, 6.534], [0.994, 1.175, 11.823], [3.047, 3.108, 10.899], [9.495, 9.501, 8.951], [7.973, 9.884, 5.41], [5.726, 4.216, 5.811], [7.394, 2.097, 5.678], [3.8, 10.243, 7.639], [9.117, 1.823, 12.946], [7.485, 3.846, 7.727], [7.316, 6.05, 9.279], [7.238, 3.66, 6.114], [0.405, 1.994, 6.894], [0.639, 3.365, 10.576], [6.265, 5.939, 11.68], [1.698, 5.361, 7.881], [5.49, 10.021, 13.228], [2.68, 9.256, 8.262], [5.918, 4.065, 13.41], [4.13, 8.804, 10.856], [9.191, 1.598, 10.505], [7.784, 0.582, 7.74], [1.443, 4.853, 6.35], [3.001, 4.612, 5.84], [2.412, 1.098, 14.802], [8.394, 4.509, 5.336], [8.338, 4.94, 8.585], [3.43, 1.327, 7.534], [1.965, 6.646, 8.82], [0.536, 7.417, 8.877], [7.888, 9.393, 11.463], [4.382, 4.26, 8.138], [9.057, 4.164, 9.742], [0.031, 8.687, 8.007], [7.431, 8.528, 7.582], [2.966, 9.464, 9.881], [10.166, 5.84, 14.388], [7.034, 9.917, 12.716], [0.649, 3.451, 6.257], [0.347, 5.81, 5.547], [7.256, 9.992, 10.064], [4.195, 2.248, 6.447], [9.213, 5.822, 5.862], [9.158, 5.789, 7.489], [5.362, 4.661, 12.029], [9.852, 1.128, 6.014], [8.771, 3.29, 19.611], [1.673, 2.682, 11.586], [8.248, 0.815, 6.186], [3.086, 7.684, 8.201], [8.273, 8.459, 6.167], [10.147, 2.132, 8.29], [2.832, 6.294, 11.695], [4.13, 3.362, 9.609], [3.798, 1.894, 9.006], [9.872, 0.917, 11.788], [3.368, 7.79, 11.852], [5.384, 7.927, 10.181], [9.13, 0.946, 22.399], [5.207, 9.783, 23.099], [5.419, 5.948, 16.275], [3.933, 2.64, 24.297], [5.406, 6.104, 22.787], [5.24, 9.112, 20.972], [9.459, 7.886, 22.049], [3.268, 4.727, 20.273], [3.26, 9.256, 16.313], [5.799, 4.163, 19.846], [9.818, 10.195, 17.931], [2.826, 7.666, 24.043], [0.219, 8.451, 15.703], [1.038, 4.316, 22.604], [5.3, 2.57, 22.757], [7.76, 0.904, 23.935], [0.368, 6.313, 22.587], [9.619, 10.238, 20.304], [2.124, 7.605, 18.674], [5.599, 9.665, 19.133], [2.586, 4.319, 23.906], [3.387, 9.621, 24.492], [8.856, 3.748, 22.145], [3.841, 4.48, 18.198], [10.468, 2.515, 22.864], [2.392, 0.868, 20.325], [6.005, 8.052, 23.588], [6.855, 5.891, 24.284], [3.792, 4.224, 22.261], [6.32, 4.289, 22.38], [3.514, 2.602, 19.97], [8.72, 9.425, 23.897], [1.132, 8.261, 23.134], [0.55, 6.324, 19.231], [0.653, 1.981, 20.809], [2.077, 3.183, 17.703], [7.927, 4.907, 20.668], [7.981, 7.525, 23.458], [5.201, 8.794, 14.265], [9.129, 2.574, 24.416], [1.907, 3.611, 15.639], [1.455, 2.649, 24.469], [1.556, 6.075, 24.348], [1.11, 0.658, 22.928], [3.577, 9.977, 19.265], [5.586, 5.773, 18.364], [10.462, 2.08, 14.955], [4.42, 6.38, 20.07], [10.217, 9.754, 22.335], [3.86, 7.694, 22.385], [1.712, 9.535, 20.947], [5.179, 2.696, 18.554], [6.144, 10.461, 24.674], [4.072, 0.446, 15.787], [7.17, 6.561, 21.731], [9.814, 5.705, 20.706], [8.438, 5.179, 16.262], [3.153, 8.199, 20.416], [10.039, 1.726, 19.087], [2.522, 6.55, 15.405], [7.892, 4.217, 23.782], [4.645, 9.983, 11.831], [6.423, 0.842, 22.37], [1.91, 6.425, 20.96], [6.363, 3.691, 17.148], [6.654, 2.656, 24.265], [9.285, 5.95, 23.794], [3.81, 0.844, 22.421], [4.011, 5.932, 24.306], [1.837, 7.914, 16.622], [2.685, 1.04, 24.067], [1.543, 1.361, 18.538], [10.49, 3.117, 17.629], [9.243, 9.352, 19.107], [9.33, 6.991, 15.774], [8.54, 0.534, 14.979], [5.886, 10.227, 16.779], [5.15, 0.813, 14.124], [9.75, 7.961, 19.176], [1.556, 4.508, 19.189], [8.407, 3.782, 17.643], [0.226, 6.325, 17.246], [6.731, 4.826, 15.122], [8.293, 1.701, 17.696], [8.113, 3.008, 14.946], [3.819, 1.982, 17.126], [7.891, 10.475, 16.807], [1.466, 6.092, 12.459], [7.719, 9.434, 18.878], [5.957, 1.093, 19.278], [8.997, 1.896, 14.481], [5.98, 7.902, 15.871], [5.55, 7.819, 18.037], [7.904, 8.47, 16.316], [1.485, 5.364, 14.28], [7.612, 5.567, 18.741], [7.233, 6.689, 14.66]]}, "structure_after_r2SCAN": {"cell_angstrom": [10.5, 10.5, 30.0], "elements": "O O O Si O O O Si Si Si O O O O Si O O O O O O O O O O Si Si O O O Si Si O Si O O Si O O O Si Si Si O Si O O Si O O O O O O O O Si O Si O O Si Si O Si O Si Si O Si O O O Hf O O Hf O O Hf O O O Hf O O Hf Hf Hf O O Hf Hf O O O Hf Hf O O O O O O O Hf O Hf Hf Hf O O O O O O O Hf O O Hf O O Hf O Hf O O O Hf Hf O Hf O O O O O O O O Hf Hf O O P Zr O O O O O Zr O Zr O O O Zr O O O P Zr O O Zr O O", "tags": "1001110110101101100000101001101011100010000010100111001000101100001101112212211111121222211122112122221221111212122211112211211111112121122221211111111111111111111111111", "positions_angstrom": [[9.419, 9.799, 11.745], [8.244, 7.063, 5.326], [1.873, 1.411, 7.145], [1.562, 2.104, 14.6], [3.914, 5.199, 12.315], [2.547, 5.961, 10.142], [1.326, 9.439, 7.414], [6.671, 6.854, 10.501], [9.878, 2.787, 9.733], [7.905, 9.722, 8.621], [5.36, 3.76, 10.572], [9.821, 8.393, 6.604], [7.896, 7.74, 11.109], [1.668, 3.018, 13.185], [4.308, 3.884, 6.534], [0.993, 1.077, 11.727], [3.031, 3.099, 10.884], [9.495, 9.501, 8.951], [7.973, 9.884, 5.41], [5.726, 4.216, 5.811], [7.394, 2.097, 5.678], [3.8, 10.243, 7.639], [9.11, 1.644, 12.953], [7.485, 3.846, 7.727], [7.28, 6.015, 9.251], [7.238, 3.66, 6.114], [0.405, 1.994, 6.894], [0.617, 3.317, 10.609], [6.338, 5.849, 11.695], [1.698, 5.361, 7.881], [5.516, 9.838, 13.269], [2.68, 9.256, 8.262], [5.916, 3.886, 13.351], [4.098, 8.735, 10.889], [9.163, 1.578, 10.5], [7.784, 0.582, 7.74], [1.443, 4.853, 6.35], [3.001, 4.612, 5.84], [2.457, 0.832, 14.706], [8.394, 4.509, 5.336], [8.338, 4.94, 8.585], [3.43, 1.327, 7.534], [1.965, 6.646, 8.82], [0.536, 7.417, 8.877], [7.889, 9.307, 11.439], [4.382, 4.26, 8.138], [9.07, 4.163, 9.733], [0.031, 8.687, 8.007], [7.431, 8.528, 7.582], [2.979, 9.443, 9.887], [10.116, 5.436, 14.418], [7.05, 9.746, 12.729], [0.649, 3.451, 6.257], [0.347, 5.81, 5.547], [7.238, 9.947, 10.062], [4.195, 2.248, 6.447], [9.213, 5.822, 5.862], [9.158, 5.789, 7.489], [5.397, 4.591, 12.013], [9.852, 1.128, 6.014], [8.673, 2.938, 19.604], [1.676, 2.592, 11.562], [8.248, 0.815, 6.186], [3.086, 7.684, 8.201], [8.273, 8.459, 6.167], [10.147, 2.132, 8.29], [2.807, 6.223, 11.724], [4.129, 3.356, 9.604], [3.798, 1.894, 9.006], [9.868, 0.83, 11.736], [3.274, 7.746, 11.864], [5.344, 7.831, 10.228], [9.0, 0.57, 22.414], [5.076, 9.406, 23.115], [5.366, 5.631, 16.276], [3.802, 2.264, 24.312], [5.276, 5.727, 22.802], [5.138, 8.734, 20.979], [9.331, 7.517, 22.06], [3.175, 4.371, 20.287], [3.185, 8.949, 16.302], [5.69, 3.811, 19.866], [9.726, 9.819, 17.929], [2.696, 7.289, 24.059], [0.168, 8.118, 15.67], [0.908, 3.94, 22.619], [5.17, 2.194, 22.772], [7.63, 0.527, 23.95], [0.238, 5.936, 22.602], [9.529, 9.893, 20.309], [2.027, 7.272, 18.693], [5.507, 9.314, 19.149], [2.456, 3.943, 23.922], [3.257, 9.244, 24.507], [8.734, 3.376, 22.161], [3.765, 4.128, 18.202], [10.337, 2.138, 22.879], [2.3, 0.504, 20.341], [5.875, 7.675, 23.604], [6.724, 5.514, 24.3], [3.662, 3.847, 22.276], [6.19, 3.912, 22.395], [3.417, 2.241, 19.956], [8.59, 9.048, 23.912], [1.001, 7.884, 23.149], [0.457, 5.976, 19.24], [0.543, 1.62, 20.822], [2.002, 2.827, 17.723], [7.815, 4.538, 20.676], [7.851, 7.148, 23.474], [5.21, 8.572, 14.255], [8.998, 2.197, 24.432], [1.89, 3.304, 15.659], [1.325, 2.273, 24.484], [1.426, 5.698, 24.363], [0.98, 0.281, 22.944], [3.486, 9.63, 19.291], [5.486, 5.436, 18.364], [10.499, 1.748, 14.922], [4.32, 6.022, 20.076], [10.087, 9.377, 22.351], [3.729, 7.317, 22.401], [1.618, 9.178, 20.966], [5.108, 2.35, 18.561], [6.013, 10.084, 24.69], [4.036, 0.129, 15.795], [7.057, 6.173, 21.75], [9.708, 5.337, 20.699], [8.34, 4.916, 16.325], [3.05, 7.842, 20.437], [9.954, 1.378, 19.096], [2.505, 6.229, 15.494], [7.762, 3.84, 23.797], [4.65, 9.877, 11.883], [6.293, 0.465, 22.386], [1.799, 6.062, 20.974], [6.294, 3.333, 17.149], [6.523, 2.279, 24.28], [9.154, 5.573, 23.81], [3.679, 0.467, 22.436], [3.881, 5.555, 24.321], [1.766, 7.611, 16.653], [2.555, 0.663, 24.083], [1.444, 1.006, 18.552], [10.412, 2.788, 17.637], [9.144, 9.001, 19.121], [9.277, 6.67, 15.75], [8.52, 0.273, 14.974], [5.826, 9.875, 16.785], [5.214, 0.6, 14.215], [9.648, 7.611, 19.209], [1.479, 4.172, 19.177], [8.337, 3.446, 17.645], [0.141, 6.026, 17.252], [6.688, 4.531, 15.132], [8.23, 1.357, 17.688], [8.164, 2.754, 14.999], [3.742, 1.622, 17.142], [7.838, 10.145, 16.79], [1.484, 5.926, 12.535], [7.625, 9.091, 18.892], [5.882, 0.739, 19.265], [9.012, 1.627, 14.495], [5.916, 7.598, 15.877], [5.461, 7.487, 18.028], [7.842, 8.142, 16.328], [1.466, 5.095, 14.317], [7.499, 5.211, 18.762], [7.17, 6.39, 14.653]]}, "run_times": ["melt and quench of 2 cells with the learned potential PET-MAD, 64 runs (169 atoms): 2,249 to 5,240 s each on 4 vCPUs (AMD EPYC, Intel Xeon).", "r²SCAN relaxation, 126 runs (169 atoms): 118 to 813 s each on 16 vCPUs (AMD EPYC, Intel Xeon).", "HSE06 single point, 3 runs (169 atoms): 500 to 731 s each on 16 vCPUs (AMD EPYC)."]}